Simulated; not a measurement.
{"formula": "W2OF8", "space_group": "P2/c", "property": "Bader charges", "method": {"name": "r²SCAN+U+rVV10 (U = 3 eV on W), with Bader's analysis of the density", "program": "our DFT code", "known_error": "In our tests on over 100 crystals, our DFT code's and VASP's mean charges of an element differed by 0.01 e in the median, and by about 0.3 e at most, in perchlorates, where our DFT code's match a calculation with all the electrons."}, "notes": ["Sites are numbered by element in the order of the structure's list, and are given only where an element's atoms differ by 0.05 e or more.", "A Bader charge is not an oxidation state: in a salt it's usually smaller, and in an alloy it also counts how the atoms share the space.", "Our own script averages the atoms' charges, and gives any maximum of the density on a bond between two like atoms of a non-metal or metalloid to those atoms.", "The values leave out spin–orbit coupling.", "The remaining notes are on the crystal's structure and ground state.", "The magnetic orders were compared without spin–orbit coupling, which is strong on W, and can change which is lowest.", "r²SCAN+U+rVV10 can choose the wrong magnetic order, or give one to a crystal that really has none."], "caution": "The crystal's structure or ground state is in some doubt; see the notes after the results.", "structure": {"cell": {"a": 8.161, "b": 4.956, "c": 15.632, "beta": 108.61}, "sites": [["W", "4g", 0.0104, 0.0553, 0.1544], ["W", "4g", 0.4052, 0.2386, 0.6195], ["O", "4g", 0.2046, 0.0955, 0.6185], ["F", "2e", 0, 0.7675, 0.25], ["F", "2f", 0.5, 0.9088, 0.25], ["F", "4g", 0.0271, 0.3859, 0.1016], ["F", "4g", 0.152, 0.1181, 0.9411], ["F", "4g", 0.1627, 0.1863, 0.2796], ["F", "4g", 0.3381, 0.3866, 0.5076], ["F", "4g", 0.3669, 0.5496, 0.6757], ["F", "4g", 0.365, 0.3569, 0.8488], ["F", "4g", 0.4883, 0.0776, 0.0862]], "relaxed_in": "r²SCAN+U+rVV10 (U = 3 eV on W)", "starting_structure": "a calculated one from the Materials Project"}, "values": {"mean_charges_e": {"W": 3.08, "O": -1.03, "F": -0.64}, "charges_of_unlike_sites_e": {"W1": 2.76, "W2": 3.41, "F1": -0.71, "F2": -0.72, "F3": -0.64, "F4": -0.64, "F5": -0.71, "F6": -0.58, "F7": -0.62, "F8": -0.63, "F9": -0.61}, "mean_basin_volumes_Å3": {"W": 10.0, "O": 14.0, "F": 14.5}}, "ground_state": {"method": "r²SCAN+U+rVV10", "program": "our DFT code", "energy_above_hull_meV_per_atom": 55, "magnetic_order": "antiferromagnetic"}, "notes_on_the_results": {"notes": ["The remaining notes are on the crystal's structure and ground state.", "The crystal's relaxation moved far from the starting structure.", "A U works against bonds between atoms of Mo or W, and favours moments in their place. In this crystal, atoms of Mo or W have moments, and their polyhedra share edges or faces. Not all such neighbours really bond. But if these do, their moments, their couplings and the gap may be false, and a form with shorter bonds may be more stable. An oxide may also seem much more stable than it is: of 36 with such moments, the U lowered the energy above the hull in 28, and by over 100 meV per atom in 11.", "The ground state's band edges weren't searched for again with spin–orbit coupling, so its gap with that may be too wide.", "The gap in r²SCAN+U+rVV10 may be too narrow, but a U on Mo or W can also open a gap in a crystal that is really a metal."]}, "run_times": {"this_property": ["Our DFT code, r²SCAN+U+rVV10 single point with Bader charges (88 atoms, 36 k-points, spin-polarised): 3.8 min on 16 vCPUs (AMD EPYC)."]}}